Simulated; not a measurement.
{"property": "binding energies and charge levels of a defect pair", "host": "monoclinic ZrO₂", "formula": "ZrO2", "space_group": "P2_1/c", "defect": "C on a site of O next to Nb on a site of Zr", "symbol": "C_O–Nb_Zr", "method": "The defects' values and the gaps are calculated by DFT, and not measured. The main ones are the hybrid HSE06's, with PBE0's and r²SCAN's beside them where those were obtained. The program is the DFT code, a plane-wave PAW code, at 420 eV, with one mean-value k-point in each supercell. In every functional the cell is held at r²SCAN's lattice, and the host's sites and the distances between them are r²SCAN's. At each charge r²SCAN relaxed many starts in the small cell (sites, bonds made or broken, spins and random moves), and the best of those in the main cell. HSE06 then relaxed the best few at the charges that might be stable, with further starts where a carrier might settle on one atom. PBE0, whose gap is wider, relaxed HSE06's lowest states again. Charged cells have Kumagai and Oba's correction (Phys. Rev. B 89, 195205), by our own code, with the static permittivity. Band edges are the perfect crystal's in the same functional, a hybrid's from a coarse mesh plus r²SCAN's change to a fine one, and they aren't shifted to the measured gap. As a check of the size, r²SCAN's lowest structures were relaxed again in the large cell. There is no spin–orbit coupling, dispersion term or vibrational energy. Each run's spin is collinear and fixed. Open shells with no net spin were tried only on dangling bonds in a covalent crystal, or where some moments had turned over by themselves. Holes on separate anions were mostly tried only with parallel spins, so their net spin is undecided.", "known_error": "Against 60 measured levels of pairs, most of them in Si and none a deep one in an oxide, this method's HSE06 missed by 0.09 eV on average and by at most 0.42, so close levels or spins may be in the wrong order, and 14 of the 60 came out metastable or at or beyond a band's edge. Against 18 measured binding energies HSE06 missed by 0.21 eV on average and by at most 0.74, nearly always binding too strongly. Other functionals' values weren't checked against measurements. Levels in wide-gap oxides and nitrides are probably less sure, since they move with the share of exact exchange. The large cell moved about 95% of r²SCAN's levels and bindings by 0.09 eV or less, though it tends to move a layered host's further. Searching 61 defects again, with three times the random moves, found a lower state in HSE06 for 5 of them, by 0.2 to 0.5 eV, and at 7 of 183 stable charges.", "definitions": "The two parts are nearest neighbours of their kinds of site, and an interstitial lies beside its partner or on an atom beside it. A binding energy is the separate parts' energy less the pair's, so it's positive where they attract. At a fixed charge the parts share it in the cheapest way that their counted states allow, which may leave a hole (h⁺) or an electron (e⁻) to the crystal. At a given Fermi level each has its own stable charge, and electrons come and go at that level. A neutral defect is the lowest of its neutral state and its charged ones with their carriers given to the crystal, at the band's edge or self-trapped. Each charge has the lowest sites, shape and spin that were found for it, so a level may join states on unlike sites. Levels are thermodynamic. Stable charges, structures and unlabelled values are HSE06's. A level at or just beyond an edge is of a localised state, and may lie inside the real gap, above all where HSE06's is too narrow. Another functional's values are for the same charges, from its own valence band, and may lie outside its own gap. They're left out where no such state was obtained in it, or its lowest isn't counted. A state isn't counted if a carrier has over 30% of its weight spread on the far half of the atoms, so shallow, hydrogen-like levels are missing, and such a donor or acceptor shows as charged across the gap. Nor is one in which the host breaks down at an extreme charge, by joining its anions with more holes than the parts bring or by further atoms leaving their sites, though most that have a milder charge's shape do count, as do most pairs with v_O at +2. Such states weren't searched in full. A state's energy is its cell's less the perfect cell's, with its electrons exchanged at the valence band's top and no reservoir for its atoms. Its nearest atoms are in Å from its middle. An atom's moment is the spin in its share of the cell, which can be a neighbour's dangling bond's. A small v is a vacancy.", "notes_with_values_in_HSE06_unless_they_name_another_method": ["Some of these results are doubtful; see the notes after them."], "band_gap_eV": {"HSE06": 5.21, "PBE0": 5.97, "r2SCAN": 4.16}, "binding_energies": {"at_fixed_charge": [{"reaction": "C_O(+6) + Nb_Zr(+1) → C_O–Nb_Zr(+7)", "binding_eV": {"HSE06": -0.8, "PBE0": -0.8, "r2SCAN": -0.84, "r2SCAN_in_the_large_cell": -0.85}}, {"reaction": "C_O(+4) + Nb_Zr(+1) → C_O–Nb_Zr(+5)", "binding_eV": {"HSE06": -0.39, "r2SCAN": -0.46}}, {"reaction": "C_O(+2) + Nb_Zr(+1) → C_O–Nb_Zr(+3)", "binding_eV": {"HSE06": 0.55, "PBE0": 0.54, "r2SCAN": 0.3, "r2SCAN_in_the_large_cell": 0.3}}, {"reaction": "C_O(-2) + Nb_Zr(+1) → C_O–Nb_Zr(-1)", "binding_eV": {"HSE06": 1.38, "PBE0": 1.38, "r2SCAN": 1.35, "r2SCAN_in_the_large_cell": 1.37}}, {"reaction": "C_O(-2) + Nb_Zr(0) → C_O–Nb_Zr(-2)", "binding_eV": {"HSE06": 0.37, "PBE0": 0.36, "r2SCAN": 0.45, "r2SCAN_in_the_large_cell": 0.45}}], "by_fermi_level_in_HSE06": [{"fermi_level": "the host's own trapped hole's", "reaction": "C_O(+6) + Nb_Zr(+1) → C_O–Nb_Zr(+7)", "doubt": "Undecided, since in HSE06 it would move by -0.5 eV with the rearranged states that aren't counted.", "binding_eV": {"HSE06": -0.8}}, {"fermi_level": "mid-gap", "reaction": "C_O(+3) + Nb_Zr(+1) + e⁻ → C_O–Nb_Zr(+3)", "binding_eV": {"HSE06": 0.12}}, {"fermi_level": "the conduction band's bottom", "reaction": "C_O(-2) + Nb_Zr(-1) → C_O–Nb_Zr(-2) + e⁻", "binding_eV": {"HSE06": -0.41}}], "between_neutral_defects_in_HSE06": {"binding_eV": {"HSE06": 1.79}, "with_their_carriers_in_the_crystal": []}, "further_apart_in_r2SCAN": {"charge": -1, "about": "Some pairings beyond nearest neighbours, on the nearest pair's kinds of site, each relaxed once at its spin, with no search. A negative energy means that it's bound more strongly.", "pairings": [{"sites_apart_Å": 3.88, "energy_above_the_nearest_pair_eV": {"r2SCAN": 0.97}}, {"sites_apart_Å": 4.05, "energy_above_the_nearest_pair_eV": {"r2SCAN": 1.01}}, {"sites_apart_Å": 4.27, "energy_above_the_nearest_pair_eV": {"r2SCAN": 1.01}}, {"sites_apart_Å": 4.4, "energy_above_the_nearest_pair_eV": {"r2SCAN": 1.06}}, {"sites_apart_Å": 4.47, "energy_above_the_nearest_pair_eV": {"r2SCAN": 0.99}}, {"sites_apart_Å": 4.52, "energy_above_the_nearest_pair_eV": {"r2SCAN": 0.86}}, {"sites_apart_Å": 4.63, "energy_above_the_nearest_pair_eV": {"r2SCAN": 1.01}}, {"sites_apart_Å": 4.94, "energy_above_the_nearest_pair_eV": {"r2SCAN": 1.03}}]}}, "stable_charges_in_HSE06": [7, 5, 3, -1, -2], "charge_transition_levels": [{"transition": "(+7/+5)", "above_valence_band_eV": {"HSE06": 2.27, "r2SCAN": 1.41}, "below_conduction_band_in_HSE06_eV": 2.94}, {"transition": "(+5/+3)", "above_valence_band_eV": {"HSE06": 2.34, "r2SCAN": 1.65}, "below_conduction_band_in_HSE06_eV": 2.86}, {"transition": "(+3/-1)", "above_valence_band_eV": {"HSE06": 2.72, "PBE0": 3.1, "r2SCAN": 1.93, "r2SCAN_in_the_large_cell": 1.93}, "below_conduction_band_in_HSE06_eV": 2.49}, {"transition": "(-1/-2)", "above_valence_band_eV": {"HSE06": 4.8, "PBE0": 5.19, "r2SCAN": 4.13, "r2SCAN_in_the_large_cell": 4.14}, "below_conduction_band_in_HSE06_eV": 0.41}], "levels_of_metastable_charges_between": [{"transition": "(+7/+6)", "above_valence_band_eV": {"HSE06": 2.71, "r2SCAN": 2.02}, "below_conduction_band_in_HSE06_eV": 2.49}, {"transition": "(+6/+5)", "above_valence_band_eV": {"HSE06": 1.82, "r2SCAN": 0.81}, "below_conduction_band_in_HSE06_eV": 3.39}, {"transition": "(+5/+4)", "above_valence_band_eV": {"HSE06": 2.43, "r2SCAN": 1.61}, "below_conduction_band_in_HSE06_eV": 2.78}, {"transition": "(+4/+3)", "above_valence_band_eV": {"HSE06": 2.26, "r2SCAN": 1.7}, "below_conduction_band_in_HSE06_eV": 2.95}, {"transition": "(+3/+2)", "above_valence_band_eV": {"HSE06": 2.76, "r2SCAN": 1.83}, "below_conduction_band_in_HSE06_eV": 2.45}, {"transition": "(+2/+1)", "above_valence_band_eV": {"HSE06": 2.74, "r2SCAN": 2.1}, "below_conduction_band_in_HSE06_eV": 2.46}, {"transition": "(+1/0)", "above_valence_band_eV": {"HSE06": 2.93, "r2SCAN": 1.99}, "below_conduction_band_in_HSE06_eV": 2.27}, {"transition": "(0/-1)", "above_valence_band_eV": {"HSE06": 2.44, "r2SCAN": 1.79}, "below_conduction_band_in_HSE06_eV": 2.77}], "parts_alone": {"C_O": {"stable_charges_in_HSE06": [6, 4, 3, -2], "charge_transition_levels": [{"transition": "(+6/+4)", "above_valence_band_eV": {"HSE06": 2.47, "PBE0": 2.84, "r2SCAN": 1.6, "r2SCAN_in_the_large_cell": 1.63}, "below_conduction_band_in_HSE06_eV": 2.73}, {"transition": "(+4/+3)", "above_valence_band_eV": {"HSE06": 2.59, "PBE0": 2.96, "r2SCAN": 1.79, "r2SCAN_in_the_large_cell": 1.76}, "below_conduction_band_in_HSE06_eV": 2.61}, {"transition": "(+3/-2)", "above_valence_band_eV": {"HSE06": 2.95, "PBE0": 3.34, "r2SCAN": 2.2, "r2SCAN_in_the_large_cell": 2.21}, "below_conduction_band_in_HSE06_eV": 2.26}], "levels_of_metastable_charges_between": [{"transition": "(+6/+5)", "above_valence_band_eV": {"HSE06": 3.04, "PBE0": 3.4, "r2SCAN": 2.19, "r2SCAN_in_the_large_cell": 2.17}, "below_conduction_band_in_HSE06_eV": 2.17}, {"transition": "(+5/+4)", "above_valence_band_eV": {"HSE06": 1.91, "PBE0": 2.28, "r2SCAN": 1.02, "r2SCAN_in_the_large_cell": 1.08}, "below_conduction_band_in_HSE06_eV": 3.3}, {"transition": "(+3/+2)", "above_valence_band_eV": {"HSE06": 3.04, "PBE0": 3.44, "r2SCAN": 2.27, "r2SCAN_in_the_large_cell": 2.24}, "below_conduction_band_in_HSE06_eV": 2.17}, {"transition": "(+2/+1)", "above_valence_band_eV": {"HSE06": 2.88, "PBE0": 3.27, "r2SCAN": 2.08, "r2SCAN_in_the_large_cell": 2.09}, "below_conduction_band_in_HSE06_eV": 2.32}, {"transition": "(+1/0)", "above_valence_band_eV": {"HSE06": 3.0, "PBE0": 3.4, "r2SCAN": 2.45, "r2SCAN_in_the_large_cell": 2.46}, "below_conduction_band_in_HSE06_eV": 2.2}, {"transition": "(0/-1)", "above_valence_band_eV": {"HSE06": 3.06, "PBE0": 3.43, "r2SCAN": 2.12, "r2SCAN_in_the_large_cell": 2.12}, "below_conduction_band_in_HSE06_eV": 2.15}, {"transition": "(-1/-2)", "above_valence_band_eV": {"HSE06": 2.76, "PBE0": 3.15, "r2SCAN": 2.1, "r2SCAN_in_the_large_cell": 2.12}, "below_conduction_band_in_HSE06_eV": 2.45}]}, "Nb_Zr": {"stable_charges_in_HSE06": [1, 0, -1], "charge_transition_levels": [{"transition": "(+1/0)", "above_valence_band_eV": {"HSE06": 3.79, "PBE0": 4.17, "r2SCAN": 3.23, "r2SCAN_in_the_large_cell": 3.22}, "below_conduction_band_in_HSE06_eV": 1.42}, {"transition": "(0/-1)", "above_valence_band_eV": {"HSE06": 4.43, "PBE0": 4.82, "r2SCAN": 3.72, "r2SCAN_in_the_large_cell": 3.72}, "below_conduction_band_in_HSE06_eV": 0.77}]}}, "states": [{"method": "HSE06", "charge": 7, "stable_for_fermi_levels_eV": [0.0, 2.27], "net_spin_μB": 0, "structure": "One C lies between the sites, with 3 O at 1.27 Å and 3 Zr at 2.53 to 2.85 Å. One Nb lies on a 7-fold site of Zr, with 6 O at 1.90 to 2.26 Å. A 3-fold site of O is empty, 2.47 Å from the C and 2.31 Å from the Nb. Those two atoms are 4.33 Å apart. Of the host's other atoms, these have drawn apart: Zr–O from 2.07 to 2.72 Å.", "energy_eV": {"HSE06": -61.867}, "of_which_Kumagai_Oba_correction_eV": 3.727, "nearest_atoms": ["C -0.31 0.52 -2.13", "Nb 0.54 0.11 2.09", "O 0.03 -0.70 -2.04", "O -0.55 1.25 -1.11", "O -0.34 1.06 -3.29", "O -0.63 -1.30 2.60", "O 1.17 1.45 3.33", "O -1.05 1.01 1.44", "O 1.61 -0.96 0.85", "O 1.67 -1.00 3.56", "O 1.58 1.61 0.75", "Zr 1.09 -2.37 -0.71", "Zr -2.33 0.43 -0.13", "Zr 1.79 0.01 -3.45", "O 2.10 1.49 -1.92", "O -0.73 -3.05 -1.03", "Zr -1.68 2.88 -2.91", "O -2.69 -1.00 -1.60", "O -3.04 1.58 -1.81"], "next_state_found": {"method": "HSE06", "higher_by_eV": {"HSE06": 0.08}, "net_spin_μB": 0, "structure": "One O lies between the sites, with 1 C at 1.27 Å, 1 Nb at 2.08 Å and 5 O at 2.20 to 2.77 Å. One Nb lies 0.48 Å from a 7-fold site of Zr, with 6 O at 1.89 to 2.08 Å. One C lies between the sites, with 3 O at 1.27 to 1.28 Å and 1 Zr at 2.55 Å. A 3-fold site of O is empty, 1.22 Å from the O, 2.39 Å from the Nb and 2.12 Å from the C. A 3-fold site of O is empty, 1.77 Å from the O, 2.44 Å from the Nb and 2.34 Å from the C. The two empty sites are 2.85 Å apart."}}, {"method": "HSE06", "charge": 6, "stable_for_fermi_levels_eV": null, "net_spin_μB": 1, "structure": "One Nb lies 0.40 Å from a 7-fold site of Zr, with 6 O at 1.97 to 2.14 Å and 1 C at 2.84 Å. One C lies between the sites, with 3 O at 1.27 Å, 1 Zr at 2.54 Å and 1 Nb at 2.84 Å. A 3-fold site of O is empty, 2.37 Å from the Nb and 2.42 Å from the C. Those two atoms are 2.84 Å apart. Its largest moments, in μB, are 0.73 on Nb.", "energy_eV": {"HSE06": -59.153}, "of_which_Kumagai_Oba_correction_eV": 2.768}, {"method": "HSE06", "charge": 5, "stable_for_fermi_levels_eV": [2.27, 2.34], "net_spin_μB": 0, "structure": "One O lies between the sites, with 1 C at 1.29 Å, 5 O at 2.20 to 2.74 Å and 3 Zr at 2.25 to 2.75 Å. One Nb lies on a 7-fold site of Zr, with 6 O at 1.87 to 2.31 Å and 1 C at 2.38 Å. One C lies between the sites, with 2 O at 1.29 to 1.31 Å, 1 Nb at 2.38 Å and 3 Zr at 2.70 to 2.82 Å. A 3-fold site of O is empty, 1.98 Å from the O, 2.22 Å from the Nb and 1.14 Å from the C. A 3-fold site of O is empty, 1.03 Å from the O, 4.07 Å from the Nb and 2.32 Å from the C. The two empty sites are 2.85 Å apart. Of the host's other atoms, these have drawn apart: Zr–O from 2.16 to 3.17 Å.", "energy_eV": {"HSE06": -57.334}, "of_which_Kumagai_Oba_correction_eV": 1.818, "nearest_atoms": ["O 0.10 1.04 -0.06", "Nb -1.09 -2.00 -0.08", "C 0.03 -0.03 0.65", "O 0.31 0.12 1.92", "O 0.24 -3.14 -0.74", "O -2.49 -2.99 0.87", "O -1.62 -0.56 -1.41", "O -0.22 -2.49 1.74", "O -2.11 -2.99 -1.67", "Zr -1.06 3.43 0.08", "O -2.13 -0.35 1.15", "Zr 2.28 0.77 -0.61", "O -1.85 2.21 -1.59", "Zr -0.56 1.03 -2.73", "Zr 1.60 -1.69 2.17", "O 2.90 -0.43 1.04", "O 1.17 0.00 -2.19", "O 0.78 4.23 0.15", "O 0.66 2.56 -3.30", "O -0.34 2.78 1.95", "Zr -1.58 1.23 2.59", "O 2.67 2.19 0.91", "O 2.58 -3.06 0.96"], "next_state_found": {"method": "HSE06", "higher_by_eV": {"HSE06": 0.13}, "net_spin_μB": 0, "structure": "One O lies between the sites, with 1 C at 1.26 Å, 5 O at 2.23 to 2.86 Å and 2 Zr at 2.26 to 2.40 Å. One C lies between the sites, with 2 O at 1.26 to 1.27 Å and 1 Nb at 2.13 Å. One Nb lies 0.54 Å from a 7-fold site of Zr, with 6 O at 1.91 to 2.66 Å and 1 C at 2.13 Å. A 3-fold site of O is empty, 1.39 Å from the O, 2.55 Å from the C and 4.10 Å from the Nb. A 3-fold site of O is empty, 1.79 Å from the O, 1.58 Å from the C and 2.45 Å from the Nb. The two empty sites are 2.80 Å apart."}}, {"method": "HSE06", "charge": 4, "stable_for_fermi_levels_eV": null, "net_spin_μB": 1, "structure": "One Nb lies on a 7-fold site of Zr, with 6 O at 1.89 to 2.33 Å and 1 C at 2.35 Å. One C lies between the sites, with 2 O at 1.36 to 1.37 Å, 1 Nb at 2.35 Å and 2 Zr at 2.43 to 2.66 Å. Those two atoms are 2.35 Å apart. Of the host's other atoms, these have drawn apart: Zr–O from 2.16 to 3.21 Å. Its largest moments, in μB, are 0.45 on C and 0.10 on Nb.", "energy_eV": {"HSE06": -54.904}, "of_which_Kumagai_Oba_correction_eV": 1.194}, {"method": "HSE06", "charge": 3, "stable_for_fermi_levels_eV": [2.34, 2.72], "net_spin_μB": 0, "structure": "One C lies between the sites, with 2 O at 1.46 to 1.47 Å, 1 Nb at 2.02 Å and 2 Zr at 2.43 to 2.79 Å. One Nb lies 0.40 Å from a 7-fold site of Zr, with 6 O at 1.96 to 2.29 Å and 1 C at 2.02 Å. A 3-fold site of O is empty, 1.03 Å from the C and 2.35 Å from the Nb. Those two atoms are 2.02 Å apart.", "energy_eV": {"HSE06": -52.648}, "of_which_Kumagai_Oba_correction_eV": 0.699, "nearest_atoms": ["C -0.65 -0.11 -0.30", "Nb 1.11 0.86 -0.18", "O -0.93 1.32 -0.30", "O -0.22 -0.19 -1.71", "O 1.46 2.24 1.16", "O 2.32 -0.33 -1.19", "O 1.76 -0.29 1.38", "O 1.77 2.28 -1.49", "Zr -2.29 -1.85 0.12", "Zr 0.33 -1.46 2.48", "O -1.38 -2.44 1.98", "O -2.98 -0.37 -1.26", "O -0.87 0.09 3.05", "O -0.96 -3.24 -0.58", "Zr -1.84 1.18 -2.48", "O 1.39 -2.95 1.19", "O -3.30 -0.29 1.40"], "next_state_found": {"method": "HSE06", "higher_by_eV": {"HSE06": 0.23}, "net_spin_μB": 0, "structure": "One C lies 0.92 Å from a 3-fold site of O, with 1 O at 1.27 Å, 1 Nb at 2.09 Å and 1 Zr at 2.46 Å. One Nb lies 0.38 Å from a 7-fold site of Zr, with 6 O at 1.94 to 2.19 Å and 1 C at 2.09 Å. Those two atoms are 2.09 Å apart."}}, {"method": "HSE06", "charge": 2, "stable_for_fermi_levels_eV": null, "net_spin_μB": 1, "structure": "One C lies 0.87 Å from a 3-fold site of O, with 1 O at 1.39 Å, 1 Nb at 2.03 Å and 1 Zr at 2.33 Å. One Nb lies on a 7-fold site of Zr, with 6 O at 1.99 to 2.20 Å and 1 C at 2.03 Å. Those two atoms are 2.03 Å apart. Its largest moments, in μB, are 0.62 on C.", "energy_eV": {"HSE06": -49.891}, "of_which_Kumagai_Oba_correction_eV": 0.317}, {"method": "HSE06", "charge": 1, "stable_for_fermi_levels_eV": null, "net_spin_μB": 0, "structure": "One C lies 0.48 Å from a 4-fold site of O, with 1 O at 1.51 Å, 1 Nb at 1.98 Å and 3 Zr at 2.28 to 2.41 Å. One Nb lies on a 7-fold site of Zr, with 6 O at 1.93 to 2.45 Å and 1 C at 1.98 Å. Those two atoms are 1.98 Å apart.", "energy_eV": {"HSE06": -47.148}, "of_which_Kumagai_Oba_correction_eV": 0.077}, {"method": "HSE06", "charge": 0, "stable_for_fermi_levels_eV": null, "net_spin_μB": 1, "structure": "One C lies on a 4-fold site of O, with 1 Nb at 2.01 Å, 3 Zr at 2.27 to 2.38 Å and 6 O at 2.54 to 2.89 Å. One Nb lies on a 7-fold site of Zr, with 6 O at 1.94 to 2.33 Å and 1 C at 2.01 Å. Those two atoms are 2.01 Å apart. Its largest moments, in μB, are 0.69 on C.", "energy_eV": {"HSE06": -44.213}, "of_which_Kumagai_Oba_correction_eV": 0}, {"method": "HSE06", "charge": -1, "stable_for_fermi_levels_eV": [2.72, 4.8], "net_spin_μB": 0, "structure": "One C lies on a 4-fold site of O, with 1 Nb at 1.92 Å, 3 Zr at 2.20 to 2.29 Å and 5 O at 2.64 to 2.82 Å. One Nb lies on a 7-fold site of Zr, with 1 C at 1.92 Å and 6 O at 2.03 to 2.28 Å. Those two atoms are 1.92 Å apart.", "energy_eV": {"HSE06": -41.774}, "of_which_Kumagai_Oba_correction_eV": 0.078, "nearest_atoms": ["C -0.27 -0.67 -0.63", "Nb 0.27 0.67 0.63", "O 1.50 2.14 -0.03", "O 2.00 -0.35 1.01", "O -1.23 1.79 1.65", "Zr -1.88 -1.84 0.30", "Zr -1.46 0.28 -2.29", "O -0.78 -0.81 1.99", "O -0.85 1.89 -0.94", "O 1.08 1.39 2.64", "Zr 0.72 -2.30 -1.90", "O -2.73 -1.19 -1.58", "O 0.08 -0.85 -3.36", "O -0.82 -3.48 -0.92", "O 2.50 -1.25 -1.63"], "next_state_found": {"method": "HSE06", "higher_by_eV": {"HSE06": 0.11}, "net_spin_μB": 0, "structure": "One C lies on a 4-fold site of O, with 1 Nb at 1.90 Å, 3 Zr at 2.20 to 2.26 Å and 5 O at 2.64 to 2.78 Å. One Nb lies on a 7-fold site of Zr, with 1 C at 1.90 Å and 6 O at 2.02 to 2.34 Å. Those two atoms are 1.90 Å apart."}}, {"method": "HSE06", "charge": -2, "stable_for_fermi_levels_eV": [4.8, 5.21], "net_spin_μB": 1, "structure": "One C lies on a 4-fold site of O, with 1 Nb at 2.02 Å, 3 Zr at 2.15 to 2.21 Å and 4 O at 2.68 to 2.75 Å. One Nb lies on a 7-fold site of Zr, with 1 C at 2.02 Å and 6 O at 2.10 to 2.33 Å. Those two atoms are 2.02 Å apart. Its largest moments, in μB, are 0.72 on Nb.", "energy_eV": {"HSE06": -36.975}, "of_which_Kumagai_Oba_correction_eV": 0.308, "nearest_atoms": ["C -0.27 -0.69 -0.68", "Nb 0.27 0.69 0.68", "O 1.51 2.22 -0.04", "O 2.05 -0.38 1.03", "Zr -1.85 -1.81 0.27", "Zr 0.71 -2.24 -1.88", "O -1.27 1.87 1.72", "Zr -1.43 0.29 -2.29", "O 1.07 1.38 2.63", "O -0.78 -0.81 2.00", "O -0.87 1.90 -0.95", "O -2.76 -1.15 -1.59", "O 0.11 -0.82 -3.40", "O -0.81 -3.48 -0.92", "O 2.53 -1.24 -1.64"], "next_state_found": {"method": "HSE06", "higher_by_eV": {"HSE06": 0.07}, "net_spin_μB": 1, "structure": "One Nb lies on a 7-fold site of Zr, with 1 C at 2.03 Å and 6 O at 2.11 to 2.29 Å. One C lies on a 4-fold site of O, with 1 Nb at 2.03 Å, 3 Zr at 2.14 to 2.20 Å and 4 O at 2.69 to 2.77 Å. Those two atoms are 2.03 Å apart. Its largest moments, in μB, are 0.67 on Nb."}}, {"method": "HSE06", "charge": -3, "stable_for_fermi_levels_eV": null, "net_spin_μB": 0, "structure": "One Nb lies on a 7-fold site of Zr, with 1 C at 2.00 Å and 6 O at 2.12 to 2.32 Å. One C lies on a 4-fold site of O, with 1 Nb at 2.00 Å and 3 Zr at 2.11 to 2.21 Å. Those two atoms are 2.00 Å apart.", "energy_eV": {"HSE06": -31.414}, "of_which_Kumagai_Oba_correction_eV": 0.672}, {"method": "HSE06", "charge": -5, "stable_for_fermi_levels_eV": null, "net_spin_μB": 0, "structure": "One C lies on a 4-fold site of O, with 1 Nb at 2.08 Å, 3 Zr at 2.11 to 2.19 Å and 1 O at 2.72 Å. One Nb lies 0.58 Å from a 7-fold site of Zr, with 5 O at 2.02 to 2.44 Å, 1 C at 2.08 Å and 1 Zr at 2.72 Å. Those two atoms are 2.08 Å apart.", "energy_eV": {"HSE06": -20.445}, "of_which_Kumagai_Oba_correction_eV": 1.857}], "search": {"charges_tried": [-5, -4, -3, -2, -1, 0, 1, 2, 3, 4, 5, 6, 7, 8], "r2SCAN_relaxations_in_the_small_cell": 798, "r2SCAN_relaxations_in_the_main_cell": 88, "HSE06_relaxations": 48}, "host_crystal": {"lattice": "relaxed in r²SCAN", "primitive_cell_Å": ["5.1540 0.0000 -0.0098", "0.0000 5.2256 0.0000", "-0.8618 0.0000 5.2606"], "atoms_Å": ["Zr 0.9036 0.2201 1.5249", "Zr 3.3885 5.0055 3.7259", "Zr 3.8195 2.8328 1.0956", "Zr 0.4727 2.3927 4.1552", "O -0.1904 3.8812 2.7459", "O 4.4826 1.3444 2.5049", "O 4.0516 1.2684 5.1352", "O 0.2405 3.9572 0.1156", "O 1.6574 0.8734 3.4432", "O 2.6348 4.3522 1.8076", "O 2.2039 3.4861 4.4379", "O 2.0883 1.7394 0.8129"], "static_permittivity_in_r2SCAN_xx_yy_zz": [22.5, 21.0, 16.8], "supercells": {"small": {"atoms": 72, "nearest_image_Å": 9.6}, "main": {"atoms": 144, "nearest_image_Å": 12.5, "matrix": [[-1, -2, -1], [1, -2, 1], [-2, 1, 1]], "k_point": [0.23, -0.23, 0.208]}, "large": {"atoms": 288, "nearest_image_Å": 16}}}, "notes_on_the_results": {"notes_with_values_in_HSE06_unless_they_name_another_method": ["C_O–Nb_Zr(+7) has a charge correction of 3.7 eV, so its energy is less sure.", "C_O–Nb_Zr(+7) fits a point charge poorly, so its correction may be off by 0.2 eV, by a rough estimate.", "C_O–Nb_Zr(+5) has more of the host's atoms off their sites than at -1, so its further carriers may be held by the rearranged host as much as by the defect.", "C_O–Nb_Zr(+5) fits a point charge poorly, so its correction may be off by 0.2 eV, by a rough estimate.", "C_O(+6) has a charge correction of 2.8 eV, so its energy is less sure.", "C_O(+6) fits a point charge poorly, so its correction may be off by 0.2 eV, by a rough estimate.", "C_O(+4) has more of the host's atoms off their sites than at -2, so its further carriers may be held by the rearranged host as much as by the defect.", "C_O(+2) has another spin within 0.1 eV, so its spin is undecided.", "Nb_Zr(+3) has a state in which atoms of the host have joined or left their sites to take the further holes, which isn't counted. It would lie under the less positive charges for a Fermi level below 0.44 eV.", "In HSE06 the host traps a hole by itself, 0.17 eV from the band's edge, so a further one that a defect holds no more than 0.05 eV deeper isn't counted."]}, "run_times": ["search of many r²SCAN relaxations, four at a time, in the small cell, 18 runs (72 atoms): 720 to 1,660 s each on 16 vCPUs (AMD EPYC, Intel Xeon).", "r²SCAN relaxation, in the main cell, 97 runs: 39 to 323 s each on 8 vCPUs (AMD EPYC, Intel Xeon).", "HSE06 band edges, in the primitive cell (12 atoms): 15 s on 32 vCPUs (AMD EPYC).", "r²SCAN band edges, in the primitive cell, 2 runs (12 atoms): 4 to 33 s each on 32 vCPUs (AMD EPYC).", "HSE06 relaxation, in the main cell, 49 runs: 6 to 20 s each on one H100.", "r²SCAN relaxation, in the large cell, 5 runs: 4 to 10 s each on one H100.", "PBE0 relaxation, in the main cell, 5 runs: 6 to 9 s each on one H100.", "PBE0 band edges, in the primitive cell (12 atoms): 13 s on 32 vCPUs (AMD EPYC)."]}